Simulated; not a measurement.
{"formula": "Pt3In", "space_group": "Pm-3m", "property": "electric field gradients and quadrupole couplings", "method": {"name": "r²SCAN", "program": "dft", "known_error": "In our tests on 74 crystals, 83 quadrupole couplings of various elements lay typically 10% from the measured ones, and within 25% four times in five, though small ones can be far off."}, "notes": ["The gradients are for atoms at rest. Vzz is the tensor's principal value of largest size.", "Spin–orbit coupling is left out, which can move the gradients at and beside Pt and In. In our tests it moved some heavy elements' by next to nothing, and Bi's in Bi₂Se₃ by over half."], "caution": "The crystal's structure or ground state is in some doubt; see the notes after the results.", "structure": {"cell": {"a": 4.014}, "sites": [["Pt", "3c", 0, 0.5, 0.5], ["In", "1a", 0, 0, 0]], "relaxed_in": "r²SCAN", "starting_structure": "a measured one from the Crystallography Open Database"}, "values": {"sites": {"Pt": {"Vzz_1e21_V_per_m2": null}, "In": {"Vzz_1e21_V_per_m2": 0.0}}}, "ground_state": {"method": "r²SCAN", "program": "dft", "energy_above_hull_meV_per_atom": 0, "magnetic_order": "none"}, "notes_on_the_results": {"notes": ["In 10²¹ V/m², Vzz comes out as −9.34 (asymmetry 0.00) at Pt. That isn't given as a value, since it's what is left of large parts that cancel, on which our codes have disagreed.", "The remaining notes are on the crystal's structure and ground state.", "Learned potentials relaxed some other structures of this formula and put them higher, and DFT didn't calculate them, so one may still be lower."]}, "run_times": {"this_property": ["r²SCAN single point with electric field gradients, 2 runs (4 atoms): 22 s (6,912 k-points) and 28 s (16,384 k-points) on 4 vCPUs (Intel Xeon)."]}}